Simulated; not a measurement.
{"property": "capture of carriers at a defect's level", "host": "β-Si₃N₄", "formula": "Si3N4", "space_group": "P6_3/m", "defect": "Ge on a site of Si", "symbol": "Ge_Si", "level": "(0/-1)", "series": ["Capture at the levels of Ge_Si in β-Si₃N₄", "Capture at the (0/-1) level of Ge_Si in β-Si₃N₄, alone and with a neighbouring defect", "Capture at the (0/-1) level of defects on a site of Si in β-Si₃N₄", "Capture at the (0/-1) level of Ge on a cation's site, in several hosts"], "method": "Every value is calculated by DFT, and not measured, in our plane-wave PAW DFT code. Each is under its method's name: the screened hybrid HSE06; DD-r²SCAN, which is r²SCAN with a share of 1/ε∞ = 0.248 of unscreened exact exchange; the middle-range hybrid HISS; or plain r²SCAN, whose gap is too narrow. The cell has 168 sites, on r²SCAN's lattice, with one mean-value k-point and smooth cutoffs centred on 480 eV (HSE06 and HISS) and 510 eV (DD-r²SCAN and r²SCAN). Each charge's start came from a search of many sites, shapes and spins in r²SCAN and HSE06, on an earlier build. HSE06 relaxed those starts. To find two states that a downhill path joins, one charge's structure is then given the other charge and relaxed. Each method relaxed both states at those spins, and followed each along the line through the minima, with closed shells kept unpolarised. Lower electronic states were searched for at both minima's structures, and not at the other points. The points take a looser SCF tolerance than the default, which moved a test's energy by under 0.2 meV. Where the carrier leaves its orbital on the defect, the difference of the two curves is extended as a straight line. Levels have Kumagai and Oba's correction (Phys. Rev. B 89, 195205), and count from that method's own band edges. The ions beyond the cell are added, as a second vibration that a point charge displaces, to the relaxation energies, Huang–Rhys factors, light, barriers and cross-sections. Cross-sections follow Alkauskas, Yan and Van de Walle (Phys. Rev. B 90, 075202), on each method's anharmonic curves. All take HSE06's electron–phonon coupling with the bands within 26 meV of the edge, uncorrected for the cell's charge, and a point charge's Sommerfeld factor at HSE06's harmonic mean mass. That analysis is by our own code. There is no spin–orbit coupling, dispersion term, vibrational entropy or narrowing of the gap by vibrations.", "lab_check": {"result": "This kind missed most of the marks that were set before it was compared with measurements. Only its levels passed. The figures are HSE06's, mostly for Si, Ge and GaN, and no gate oxide or silicon nitride was checked.", "levels": "Passed in HSE06 and DD-r²SCAN, and missed in the other two. 55 of 57 were found, and missed by 0.13 eV on average (10% of the gap), and by up to 0.67. DD-r²SCAN's missed by 0.13, HISS's by 0.18 and r²SCAN's by 0.28. Differences within a host missed by 0.14 eV, which is 90% of their mean size, though those over 0.2 eV had the right sign in 93% of pairs. The only three in oxides (Ga₂O₃ and ZnO) were all about 0.4 eV too shallow (34 to 71% of their depth). HSE06's gaps of GaN and AlN are 8% too narrow, and the other hybrids' 5 to 16% too wide. Oxides' gaps may be further off.", "relaxation_energies": "Missed. 20 were too large by 0.17 eV on average (53% of the measured mean), as an offset and not a factor, and the other hybrids' were larger still. In GaN about 0.07 eV of that comes from how the measured ones are defined. Changes within a host were good to 28%, and those over 0.1 eV had the right sign in 96% of pairs. Ten phonon energies were 37% too low, largely as they leave out the ions beyond the cell.", "light": "Missed. All 16 energies were too low, by 0.45 eV on average (17%; DD-r²SCAN's missed by 12% and HISS's by 11%) and by up to 1.3 in ZnO, though changes over 0.2 eV within a host all had the right sign. Ten widths in GaN were within 11% on average, but their order was unreliable.", "cross_sections": "Missed badly. 30 of 44 got a value. The 16 that release under three times their relaxation energy were off by a median factor of 10, and by up to 10⁵. The other 14 were off by a median factor of about 6,000, and by up to 10¹⁰ or more, nearly all too low, as were all 7 at attractive centres.", "barriers": "Missed. The cross-sections' own had a value for only 11, which missed by 0.02 eV on average, or as much as their size. Of the 16 classical barriers on the curves, 8 were under 0.1 eV, and the rest were 0.12 to 2.3 eV. So a high barrier or a small cross-section here doesn't show that the real capture is slow."}, "known_error": "A random sample, of 69 levels of 25 defects, was repeated in HSE06 in a cell about twice as large, at one k-point. In gaps over 2 eV the levels moved by 0.3% of the gap on average, the relaxation energies by 1.5% of their mean and the barriers by 5% of theirs. In narrower gaps those were 1.3%, 7% and 27%, the last mostly in a few cases. Cross-sections typically moved under twofold, but at worst by over 10⁵ (in Ge). By the later, fuller set of those repeats, about one in nine distances between the minima, and one in seven Huang–Rhys factors, moved by 10% or more. Searching 26 crossings in all coordinates changed their barriers by about 20% of their mean, and lowered 5 by over 0.1 eV. In a small cell, VASP's HSE06 repeated 172 sums of the two relaxation energies to 0.3% of their mean in the wider gaps, and to 0.5% in the narrower. In one more it ended in another electronic state, and was 55% higher. A barrier that rests on an extended curve is rough. Searching 61 defects again, with three times the random moves, found a lower state at 7 of their 183 stable charges (4%).", "definitions": "Q is the mass-weighted distance along the straight line from the higher charge's minimum (x = 0) to the lower's (x = 1). A charge's relaxation energy is its energy at the other's structure above its own minimum. Its phonon energy is from the cell's curvature along Q about that minimum, and its Huang–Rhys factor counts the phonons in its relaxation. A barrier on the curves is the least classical energy at which the two states meet, with the carrier at its band's edge. Tunnelling or a crossing off the line can make a real activation energy far lower, and a repulsive centre's field adds to it. Marcus's is (released − λ)²/4λ, for the mean relaxation energy λ, where the two are within twofold. A capture is inverted if it releases more than the final charge's relaxation energy. Light's energies are vertical ones, between the level and that band's edge. They're given where they lie in the gap and both charges keep the carrier on the defect, and don't show that it glows. A width is at half height, for a Gaussian. It takes one vibration along the line for all those in the cell, and so is narrower than they would give wherever soft and stiff ones both take part. A cross-section is for direct capture by many phonons alone, into one final structure, and is the coefficient over √(3kT/m), with the density-of-states mass. It leaves out capture through excited or hydrogen-like states, other vibrations, Auger capture and light, so a real one can be far larger. The carrier is taken to be in its band, though many oxides trap holes by themselves. A host's atom between the sites, with an empty site beside it, has sometimes just swung aside by about 1 Å, with its bonds whole. A small v is a vacancy.", "notes_with_values_in_HSE06_unless_they_name_another_method": ["Some of these results are doubtful; see the notes after them."], "band_gap_eV": {"HSE06": 5.77, "DD-r²SCAN": 6.95, "HISS": 6.62, "r²SCAN": 4.99}, "level_above_valence_band_eV": {"HSE06": 5.64, "DD-r²SCAN": 6.27, "HISS": 6.37, "r²SCAN": 4.92}, "distance_between_the_minima_u½Å": {"HSE06": 2.59, "DD-r²SCAN": 2.58, "HISS": 2.55, "r²SCAN": 2.52}, "longest_move_of_an_atom_Å": {"HSE06": 0.24, "DD-r²SCAN": 0.25, "HISS": 0.24, "r²SCAN": 0.24}, "part_of_each_relaxation_energy_from_ions_beyond_the_cell_eV": 0.21, "states": [{"charge": 0, "net_spin_μB": 0, "structure_in_HSE06": "One Ge lies on a 4-fold site of Si, with 4 N at 1.81 to 1.82 Å.", "relaxation_energy_eV": {"HSE06": 1.67, "DD-r²SCAN": 1.78, "HISS": 1.81, "r²SCAN": 1.61}, "phonon_energy_meV": {"HSE06": 43, "DD-r²SCAN": 45, "HISS": 46, "r²SCAN": 44}, "Huang_Rhys_factor": {"HSE06": 35.0, "DD-r²SCAN": 36.0, "HISS": 36.0, "r²SCAN": 33.0}}, {"charge": -1, "net_spin_μB": 1, "structure_in_HSE06": "One Ge lies on a 4-fold site of Si, with 4 N at 1.88 to 1.93 Å.", "relaxation_is_a_rough_one_from_an_extended_curve_in": "HSE06, DD-r²SCAN, HISS and r²SCAN", "relaxation_energy_eV": {"HSE06": 1.29, "DD-r²SCAN": 1.51, "HISS": 1.5, "r²SCAN": 1.18}, "phonon_energy_meV": {"HSE06": 40, "DD-r²SCAN": 43, "HISS": 44, "r²SCAN": 40}, "Huang_Rhys_factor": {"HSE06": 28.0, "DD-r²SCAN": 32.0, "HISS": 31.0, "r²SCAN": 26.0}}], "electron_capture": {"reaction": "Ge_Si(0) + e⁻ → Ge_Si(-1)", "centre": "neutral", "energy_released_eV": {"HSE06": 0.12, "DD-r²SCAN": 0.68, "HISS": 0.25, "r²SCAN": 0.06}, "barrier_rests_on_an_extended_curve_in": "HSE06, DD-r²SCAN, HISS and r²SCAN", "Marcus's_barrier_eV": {"HSE06": 0.31, "DD-r²SCAN": 0.14, "HISS": 0.3, "r²SCAN": 0.32}, "absorbed_light_that_frees_the_carrier_eV": {"HSE06": 1.79, "DD-r²SCAN": 2.46, "HISS": 2.06, "r²SCAN": 1.67}, "direct_multiphonon_cross_section_at_300_K_cm²": {"HSE06": 2.3e-18, "DD-r²SCAN": 1.8e-15, "HISS": 3.9e-18, "r²SCAN": 1.7e-18}, "its_range_among_the_hybrids_in_decades": 2.9, "in_HSE06": {"coupling_eV_per_u½Å": 0.11, "coupling_taken_at": "Ge_Si(-1)", "Sommerfeld_factor_at_300_K": 1.0, "coefficient_at_300_K_cm³_per_s": 3.2e-11, "cross_section_cm²": {"150 K": 7.3e-21, "450 K": 3.1e-17}, "its_activation_energy_near_300_K_eV": 0.19}}, "hole_capture": {"reaction": "Ge_Si(-1) + h⁺ → Ge_Si(0)", "centre": "attractive", "energy_released_eV": {"HSE06": 5.64, "DD-r²SCAN": 6.27, "HISS": 6.37, "r²SCAN": 4.92}, "barrier_on_the_curves_eV": {"HSE06": "over 2.5", "DD-r²SCAN": "over 2.5", "HISS": "over 2.5"}, "Marcus's_barrier_eV": {"HSE06": "over 2.5", "DD-r²SCAN": "over 2.5", "HISS": "over 2.5", "r²SCAN": 2.24}, "emitted_light_eV": {"HSE06": 3.98, "DD-r²SCAN": 4.49, "HISS": 4.56, "r²SCAN": 3.32}, "its_width_at_0_K_eV": {"HSE06": 0.7, "DD-r²SCAN": 0.72, "HISS": 0.74, "r²SCAN": 0.69}, "doubts_on_the_cross_section": "In HSE06 the capture releases over three times its relaxation energy, where one vibration gives far too little, and other routes usually take over. An attractive centre often captures much faster through its hydrogen-like states.", "direct_multiphonon_cross_section_at_300_K_cm²": {"HSE06": "under 1e-24", "DD-r²SCAN": "under 1e-24", "HISS": "under 1e-24", "r²SCAN": "under 1e-24"}, "in_HSE06": {"coupling_eV_per_u½Å": 0.045, "coupling_taken_at": "Ge_Si(-1)", "Sommerfeld_factor_at_300_K": 21.0}}, "agreement_between_methods": {"the_level_lies": {"in the gap's upper half": "HSE06, DD-r²SCAN, HISS and r²SCAN"}, "the_lower_barrier_on_the_curves_is": {"the electron's": "HSE06, DD-r²SCAN, HISS and r²SCAN"}, "the_electron's_capture_is": {"not inverted": "HSE06, DD-r²SCAN, HISS and r²SCAN"}, "the_hole's_capture_is": {"inverted": "HSE06, DD-r²SCAN, HISS and r²SCAN"}, "range_of_λ_among_the_hybrids_as_percent_of_its_mean": 11}, "atoms_in_HSE06": {"orbital_that_takes_the_carrier": "By Löwdin's projections at x = 0.5 and one k-point, which can make like atoms differ, it has 36% on Ge1 (mostly s), 12% on N2 (mostly p) and 12% on N3 (mostly p), and 5% on the half of the atoms that is furthest from the defect.", "bonds_and_near_distances_that_change_most_Å_from_0_to_-1": ["N3–Ge1 1.819 → 1.926", "N2–Ge1 1.819 → 1.925", "N4–Ge1 1.822 → 1.919", "N3–Si1 1.720 → 1.650", "Si2–N2 1.721 → 1.650", "N1–Ge1 1.815 → 1.880"], "columns": "atom | place at x = 0, in Å from the defect's middle | move to x = 1, in Å | moments at x = 0 and 1, in μB | Bader charges likewise", "nearest_atoms": ["Ge1 | 0.00 0.00 0.00 | -0.14 0.15 0.00 | 0.00 0.32 | 2.26 1.77", "N1 | 1.68 0.69 0.00 | -0.02 0.01 0.00 | 0.00 0.03 | -2.16 -2.19", "N2 | -0.87 0.45 1.53 | -0.08 -0.11 0.20 | 0.00 0.15 | -2.16 -2.21", "N3 | -0.87 0.45 -1.53 | -0.08 -0.11 -0.20 | 0.00 0.15 | -2.16 -2.21", "N4 | 0.20 -1.81 0.00 | -0.01 0.07 0.00 | 0.00 0.00 | -2.18 -2.21", "Si1 | 0.00 -0.02 -2.94 | 0.00 -0.03 -0.08 | 0.00 0.04 | 3.19 3.19", "Si2 | 0.00 -0.02 2.94 | 0.00 -0.03 0.08 | 0.00 0.04 | 3.19 3.20"]}, "curves_in_HSE06": {"columns": "x | Q in u½Å | the cell's energy in eV above its own minimum, of Ge_Si(0) | of Ge_Si(-1). Brackets mark a point that the curve leaves out, as one charge's electrons are changing their state there or before it, and a dash one that wasn't obtained.", "points": ["-1.31 | -3.40 | 2.597 | –", "-0.96 | -2.49 | 1.397 | (1.950)", "-0.63 | -1.63 | 0.599 | (1.157)", "-0.31 | -0.79 | 0.141 | (0.694)", "0.00 | 0.00 | 0.000 | (0.524)", "0.25 | 0.65 | 0.094 | (0.461)", "0.50 | 1.29 | 0.374 | 0.270", "0.75 | 1.94 | 0.833 | 0.077", "1.00 | 2.59 | 1.461 | 0.000", "1.35 | 3.48 | 2.582 | 0.164", "1.66 | 4.29 | 3.812 | 0.602", "2.00 | 5.18 | 5.358 | 1.391", "2.38 | 6.15 | 7.220 | 2.580"]}, "host_crystal": {"primitive_cell_Å": ["0.0000 0.0000 -2.9061", "3.8027 -6.5865 0.0000", "-7.6055 0.0000 0.0000"], "supercell_matrix": [[0, 2, 1], [0, 1, -1], [-4, -1, 0]], "nearest_image_Å": 13.2, "means_over_directions_in_r²SCAN": {"optical_permittivity": 4.02, "static_permittivity": 7.75, "mean_longitudinal_optical_phonon_meV": 130}, "masses_of_one_band_and_valley_in_HSE06": {"electron": {"density_of_states": 0.71, "harmonic_mean": 0.47}, "hole": {"density_of_states": 1.0, "harmonic_mean": 0.96}}}, "notes_on_the_results": {"notes_with_values_in_HSE06_unless_they_name_another_method": ["Ge_Si(-1) is never the lowest charge (a negative U), by at least 0.91 eV: 0 and -2 are equal at 4.74 eV from the valence band's edge.", "In DD-r²SCAN and HISS the carrier changes its orbital on the defect between the minima. The curves keep to one orbital, so barriers beyond that change are less sure."]}, "run_times": ["HSE06 relaxation and search for lower electronic states in our DFT code, 3 runs (168 atoms): 16 to 21 s each on one H100.", "HSE06 in our DFT code: both charges' relaxations, the points of both curves, and the searches for lower electronic states (168 atoms): 126 s on one H100.", "HSE06 relaxation of the perfect supercell, and band edges in the primitive cell, in our DFT code (168 atoms): 27 s on one H200.", "HSE06 electron–phonon couplings with the band edges in our DFT code (168 atoms): 78 s on one H100.", "DD-r²SCAN in our DFT code: both charges' relaxations, the points of both curves, and the searches for lower electronic states (168 atoms): 145 s on one H100.", "DD-r²SCAN relaxation of the perfect supercell, and band edges in the primitive cell, in our DFT code (168 atoms): 17 s on one H200.", "HISS in our DFT code: both charges' relaxations, the points of both curves, and the searches for lower electronic states (168 atoms): 233 s on one H100.", "HISS relaxation of the perfect supercell, and band edges in the primitive cell, in our DFT code (168 atoms): 37 s on one H200.", "r²SCAN in our DFT code: both charges' relaxations, the points of both curves, and the searches for lower electronic states (168 atoms): 790 s on 32 vCPUs (AMD EPYC 9755).", "r²SCAN relaxation of the perfect supercell, and band edges in the primitive cell, in our DFT code (168 atoms): 12 s on 32 vCPUs (AMD EPYC)."]}